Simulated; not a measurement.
{"formula": "Li3Ba2TaN4", "space_group": "C2/c", "property": "Seebeck coefficient against doping and temperature", "of": {"carriers": "holes"}, "method": {"name": "Boltzmann equation at a constant relaxation time, on r²SCAN's bands with spin–orbit coupling", "program": "The DFT code and BoltzTraP2 26.3.1", "known_error": "In our only tests with gaps over 1 eV in r²SCAN, on three oxides and TiCoSb, whose gaps reach 2.2 eV, it fell short of all 14 measured coefficients, typically by a third. Our checks add no k-points between the lines that a note describes, so a value can occasionally be off by several times what they show, above all where many bands cross near an edge, as in a supercell."}, "notes": ["Each mass is that of one parabolic band with as many holes and the same conductivity or Seebeck coefficient.", "The values without an axis are for grains of all orientations side by side. In so low a symmetry the axes are the conductivity's principal ones, which are found anew at each doping and temperature.", "While one sign of carrier conducts, the coefficient depends on how the relaxation time changes with energy, and not on its length. The second set of values has scattering in proportion to the density of states, which in doped crystals missed measurements by more, nearly always falling short, and sometimes had the wrong sign.", "Doping only moves the Fermi level in the static crystal's bands, which is crude at 10²¹ per cm³. Phonon drag and polarons are left out, and whether the crystal can be so doped or so heated isn't calculated.", "The remaining notes are on the crystal's structure and ground state.", "The gap in r²SCAN is typically 20 to 30% too narrow, by our tests."], "caution": "Some of these results are doubtful; see the notes after them.", "values": {"net_doping_per_cm3": [1e+18, 1e+19, 1e+20, 1e+21], "seebeck_coefficient_microvolt_per_K": {"300 K": [726, 527, 332, 152], "600 K": [798, 599, 401, 205], "900 K": [828, 629, 431, 232]}, "seebeck_coefficient_with_scattering_by_density_of_states_microvolt_per_K": {"300 K": [658, 460, 265, 97], "600 K": [760, 561, 364, 177], "900 K": [808, 610, 412, 218]}, "seebeck_coefficient_by_axis_microvolt_per_K": {"best conducting": {"300 K": [736, 538, 342, 159], "600 K": [797, 599, 400, 202], "900 K": [819, 621, 422, 222]}, "second": {"300 K": [685, 487, 290, 153], "600 K": [811, 612, 415, 222], "900 K": [848, 650, 452, 254]}, "third": {"300 K": [716, 518, 324, 110], "600 K": [785, 586, 389, 202], "900 K": [849, 650, 453, 262]}}, "conductivity_over_relaxation_time_1e18_per_ohm_m_s": {"300 K": [0.01, 0.1, 1.0, 9.1], "600 K": [0.0075, 0.075, 0.75, 6.9], "900 K": [0.0059, 0.059, 0.59, 5.6]}, "conductivity_over_relaxation_time_by_axis_1e18_per_ohm_m_s": {"best conducting": {"300 K": [0.022, 0.22, 2.2, 20], "600 K": [0.017, 0.17, 1.6, 15], "900 K": [0.013, 0.13, 1.3, 12]}, "second": {"300 K": [0.0048, 0.047, 0.46, 3.8], "600 K": [0.0034, 0.034, 0.34, 3.2], "900 K": [0.0029, 0.029, 0.29, 2.8]}, "third": {"300 K": [0.0046, 0.046, 0.45, 3.2], "600 K": [0.0027, 0.027, 0.26, 2.3], "900 K": [0.0021, 0.021, 0.21, 2.0]}}, "fermi_level_below_the_valence_band_top_eV": {"300 K": [-0.15, -0.1, -0.03, 0.04], "600 K": [-0.37, -0.25, -0.13, 0.0], "900 K": [-0.61, -0.43, -0.25, -0.06]}, "conductivity_mass_in_electron_masses": {"300 K": [2.7, 2.7, 2.7, 3.1], "600 K": [3.7, 3.7, 3.8, 4.1], "900 K": [4.7, 4.7, 4.8, 5.1]}, "seebeck_mass_in_electron_masses": {"300 K": [6.0, 6.0, 6.1, 6.2], "600 K": [5.3, 5.3, 5.2, 5.0], "900 K": [4.4, 4.4, 4.4, 4.2]}, "highest_power_factor_over_relaxation_time_1e10_W_per_m_K2_s": {"300 K": 21, "600 K": 29, "900 K": 30}, "doping_at_that_power_factor_per_cm3": {"300 K": 9e+20, "600 K": 1e+21, "900 K": 1e+21}, "seebeck_coefficient_at_that_power_factor_microvolt_per_K": {"300 K": 161, "600 K": 205, "900 K": 232}, "gap_of_these_bands_eV": 2.82}, "structure": {"cell": {"a": 11.253, "b": 5.655, "c": 11.063, "beta": 118.79}, "sites": [["Li", "4e", 0, 0.1142, 0.25], ["Li", "8f", 0.1788, 0.2103, 0.5451], ["Ba", "8f", 0.1514, 0.2794, 0.1107], ["Ta", "4e", 0, 0.6345, 0.25], ["N", "8f", 0.078, 0.1631, 0.6629], ["N", "8f", 0.1373, 0.4276, 0.387]], "relaxed_in": "r²SCAN", "starting_structure": "a calculated one from the Materials Project"}, "ground_state": {"method": "r²SCAN", "program": "dft", "energy_above_hull_meV_per_atom": 0, "magnetic_order": "none"}, "notes_on_the_results": {"notes": ["The bands have a gap of 2.82 eV, against a gap of 2.83 eV without spin–orbit coupling.", "Within 0.3 eV of their top, the valence bands have maxima at the zone-boundary point k = (0.5, 0.5, −0.5) (2 valleys), at the zone-boundary point k = (0.5, 0.5, −0.5) (2 valleys, 0.05 eV lower), at a point near k = (0.31, 0, −0.12) (2 valleys, 0.19 eV lower), at a point near k = (0.9, 0.37, −0.11) (2 valleys, 0.23 eV lower) and further off at other points. Here k is in the reciprocal axes of the conventional cell. Valleys with a barrier of under 15 meV between them count as one. Where two bands cross, the interpolation can make the crossing look like a valley.", "The sums count the calculated bands' states within 1.2 eV of the band edges, with BoltzTraP2's limit on the Fermi function's argument (fd._FD_XMAX) set to 60. For the second set, our script finds the mean squared velocity at each energy in bins of 0.005 meV, on up to eight randomly shifted k-meshes.", "BoltzTraP2 interpolated the bands from 2,546 k-points that symmetry leaves distinct, and misses further points near the edges by about 1 meV. The crystal's lattice planes lie up to 9.7 Å apart, so each k-point near a band edge was put on a line of 16 across the zone, at right angles to those planes. As a check, the sums were repeated with lines of half as many, and with a Fourier series that is smoother from one line to the next, each time with other random shifts. That changes the given tables of Seebeck coefficients and conductivities by 4% or less, with a coefficient's size taken as at least 86 μV/K and at most 500.", "The highest power factor is sought among the dopings of 10¹⁷ to 10²¹ per cm³ that give the coefficient the carriers' own sign, and leave the Fermi level within 0.5 eV of the gap. At 600 and 900 K it is still rising at one of those limits."]}, "run_times": {"this_property": ["r²SCAN+SOC single point with band energies, 12 runs (20 atoms, 30 k-points): from 19 s (bands at 41 k-points) to 6.9 min (bands at 226 k-points) on 16 vCPUs, summing to 36 min.", "r²SCAN+SOC single point with band energies (20 atoms, 30 k-points, bands at 33 k-points): 3 s on one H100 GPU.", "BoltzTraP2, band interpolation and Boltzmann transport, 3 runs (20 atoms, 15 bands): from 22 s (1,282 irreducible k-points) to 39 s (2,546 irreducible k-points) on 4 vCPUs, summing to 94 s.", "BoltzTraP2, band interpolation and search for valleys (20 atoms, 15 bands, 287 irreducible k-points): 3 s on 4 vCPUs (Intel Xeon).", "Together these used 9.6 vCPU-hours and 3 s of an H100."]}}